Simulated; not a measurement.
{"series": "A molecule breaks one of a surface atom's bonds (the etchant: H₂O; the surface: Si₀.₅Ge₀.₅(100), with OH on each dimer's Si and H on its Ge, on alternate sides of the row; the site: 2; the bond: to *Si (a back bond); the atom's end groups: (OH); the atom's bonds to the solid: 3)", "what_changes": "the proton's relay", "about": "These values are gathered from the members' own records, and the series may have further members that aren't given here. A pair of members is compared in the methods that have both. The methods disagree on it if two put it in opposite orders, each by more than any stated margin, and it's otherwise too close to tell if one is within that margin. Signs are counted likewise. A percentage is null where the mean size is within the margin. Agreement between methods doesn't show that they're right.", "quantities": [{"quantity": "the barrier from the lowest earlier minimum on the surface to the saddle, in eV", "methods_and_checks": ["Plane-wave PAW DFT on slabs in VASP 6.6.1, with no zero-point terms. A learned potential proposed the structures, r²SCAN+rVV10 converged them, and any other method is a single point on those. Where 17 saddles from the same search were set against experiments, mostly for small molecules on silicon and metals, r²SCAN+rVV10's energy from the gas was off by 0.38 eV on average (70% of their mean size), and too low in 16. Against seven measured activation energies of eliminations from silanes, halodisilanes and germanes in the gas, r²SCAN+rVV10 with zero-point terms was off by 0.18 eV on average (8%), and missed our mark on the changes between like reactions (0.28 eV off, or about 100% of their mean size). On those molecules ωB97M-V (7%) and CCSD(T) (5%) met our marks. The highest step of one atom's removal didn't predict the measured activation energies of eight whole etches of Si and SiO₂, and missed our mark. Three of those, all by halogens or their atoms, had a stage for which no path to a stable product was found, and the other five were off by 0.8 eV on average (about 80%). These checks, and any counts of repeated searches, are from calculations in our DFT code, another code. The quickest 26 of 28 steps that were searched afresh in both codes had the same sort of outcome, though in one a search found only a part of the path. Their r²SCAN+rVV10 barriers and other energies differed by a mean 0.018 eV (under 2%), and by at most 0.05 eV but for two reaction energies (0.13 and 0.28 eV), whose searches probably found different products. The other 2 weren't compared. RPBE has no dispersion term, so can put a state that dispersion binds, as it does a large adsorbed molecule, far too high. The methods' agreement is therefore also counted without it. A value “on a cluster” is a hybrid's on the slab, corrected to the named method on a cluster that is cut from it, and so isn't independent of that hybrid's."], "members": [{"member": "H₂O", "note": "Its own record lists a doubt.", "r²SCAN+rVV10": 1.73, "HSE06-D3(BJ)": 1.85, "rev-vdW-DF2": 1.67, "RPBE": 2.01, "ωB97M-V on a cluster": 1.86}, {"member": "none", "note": "Its own record lists a doubt.", "r²SCAN+rVV10": 1.68, "HSE06-D3(BJ)": 1.7, "rev-vdW-DF2": 1.64, "RPBE": 1.77, "ωB97M-V on a cluster": 1.71}], "agreement": {"margin": 0.03, "all methods but RPBE and ωB97M-V on a cluster": {"on_each_member's_sign": {"agree": 2, "disagree": 0}, "on_each_pair's_order": {"agree": 0, "disagree": 0, "too_close_to_tell": 1}}, "all methods": {"on_each_member's_sign": {"agree": 2, "disagree": 0}, "on_each_pair's_order": {"agree": 0, "disagree": 0, "too_close_to_tell": 1}}, "HSE06-D3(BJ) against r²SCAN+rVV10": {"on_each_member's_sign": {"agree": 2, "disagree": 0}, "on_each_pair's_order": {"agree": 1, "disagree": 0}, "mean_difference": 0.07, "mean_absolute_difference_as_percent_of_the_mean_size": 4.1, "mean_absolute_difference_in_changes_between_members_as_percent_of_their_mean_size": 200.0}, "rev-vdW-DF2 against r²SCAN+rVV10": {"on_each_member's_sign": {"agree": 2, "disagree": 0}, "on_each_pair's_order": {"agree": 0, "disagree": 0, "too_close_to_tell": 1}, "mean_difference": -0.05, "mean_absolute_difference_as_percent_of_the_mean_size": 2.9, "mean_absolute_difference_in_changes_between_members_as_percent_of_their_mean_size": 40.0}, "RPBE against r²SCAN+rVV10": {"on_each_member's_sign": {"agree": 2, "disagree": 0}, "on_each_pair's_order": {"agree": 1, "disagree": 0}, "mean_difference": 0.185, "mean_absolute_difference_as_percent_of_the_mean_size": 10.9, "mean_absolute_difference_in_changes_between_members_as_percent_of_their_mean_size": 380.0}, "ωB97M-V on a cluster against r²SCAN+rVV10": {"on_each_member's_sign": {"agree": 2, "disagree": 0}, "on_each_pair's_order": {"agree": 1, "disagree": 0}, "mean_difference": 0.08, "mean_absolute_difference_as_percent_of_the_mean_size": 4.7, "mean_absolute_difference_in_changes_between_members_as_percent_of_their_mean_size": 200.0}}}, {"quantity": "the largest rise on the whole way from the reactants to the products, any desorption included, in eV", "methods_and_checks": ["Plane-wave PAW DFT on slabs in VASP 6.6.1, with no zero-point terms. A learned potential proposed the structures, r²SCAN+rVV10 converged them, and any other method is a single point on those. Where 17 saddles from the same search were set against experiments, mostly for small molecules on silicon and metals, r²SCAN+rVV10's energy from the gas was off by 0.38 eV on average (70% of their mean size), and too low in 16. Against seven measured activation energies of eliminations from silanes, halodisilanes and germanes in the gas, r²SCAN+rVV10 with zero-point terms was off by 0.18 eV on average (8%), and missed our mark on the changes between like reactions (0.28 eV off, or about 100% of their mean size). On those molecules ωB97M-V (7%) and CCSD(T) (5%) met our marks. The highest step of one atom's removal didn't predict the measured activation energies of eight whole etches of Si and SiO₂, and missed our mark. Three of those, all by halogens or their atoms, had a stage for which no path to a stable product was found, and the other five were off by 0.8 eV on average (about 80%). These checks, and any counts of repeated searches, are from calculations in our DFT code, another code. The quickest 26 of 28 steps that were searched afresh in both codes had the same sort of outcome, though in one a search found only a part of the path. Their r²SCAN+rVV10 barriers and other energies differed by a mean 0.018 eV (under 2%), and by at most 0.05 eV but for two reaction energies (0.13 and 0.28 eV), whose searches probably found different products. The other 2 weren't compared. RPBE has no dispersion term, so can put a state that dispersion binds, as it does a large adsorbed molecule, far too high. The methods' agreement is therefore also counted without it. A value “on a cluster” is a hybrid's on the slab, corrected to the named method on a cluster that is cut from it, and so isn't independent of that hybrid's."], "members": [{"member": "H₂O", "note": "Its own record lists a doubt.", "r²SCAN+rVV10": 1.73, "HSE06-D3(BJ)": 1.85, "rev-vdW-DF2": 1.67, "RPBE": 2.01, "ωB97M-V on a cluster": 1.86}, {"member": "none", "note": "Its own record lists a doubt.", "r²SCAN+rVV10": 1.68, "HSE06-D3(BJ)": 1.7, "rev-vdW-DF2": 1.64, "RPBE": 1.77, "ωB97M-V on a cluster": 1.71}], "agreement": {"margin": 0.03, "all methods but RPBE and ωB97M-V on a cluster": {"on_each_member's_sign": {"agree": 2, "disagree": 0}, "on_each_pair's_order": {"agree": 0, "disagree": 0, "too_close_to_tell": 1}}, "all methods": {"on_each_member's_sign": {"agree": 2, "disagree": 0}, "on_each_pair's_order": {"agree": 0, "disagree": 0, "too_close_to_tell": 1}}, "HSE06-D3(BJ) against r²SCAN+rVV10": {"on_each_member's_sign": {"agree": 2, "disagree": 0}, "on_each_pair's_order": {"agree": 1, "disagree": 0}, "mean_difference": 0.07, "mean_absolute_difference_as_percent_of_the_mean_size": 4.1, "mean_absolute_difference_in_changes_between_members_as_percent_of_their_mean_size": 200.0}, "rev-vdW-DF2 against r²SCAN+rVV10": {"on_each_member's_sign": {"agree": 2, "disagree": 0}, "on_each_pair's_order": {"agree": 0, "disagree": 0, "too_close_to_tell": 1}, "mean_difference": -0.05, "mean_absolute_difference_as_percent_of_the_mean_size": 2.9, "mean_absolute_difference_in_changes_between_members_as_percent_of_their_mean_size": 40.0}, "RPBE against r²SCAN+rVV10": {"on_each_member's_sign": {"agree": 2, "disagree": 0}, "on_each_pair's_order": {"agree": 1, "disagree": 0}, "mean_difference": 0.185, "mean_absolute_difference_as_percent_of_the_mean_size": 10.9, "mean_absolute_difference_in_changes_between_members_as_percent_of_their_mean_size": 380.0}, "ωB97M-V on a cluster against r²SCAN+rVV10": {"on_each_member's_sign": {"agree": 2, "disagree": 0}, "on_each_pair's_order": {"agree": 1, "disagree": 0}, "mean_difference": 0.08, "mean_absolute_difference_as_percent_of_the_mean_size": 4.7, "mean_absolute_difference_in_changes_between_members_as_percent_of_their_mean_size": 200.0}}}, {"quantity": "the saddle's energy from the gas, in eV", "methods_and_checks": ["Plane-wave PAW DFT on slabs in VASP 6.6.1, with no zero-point terms. A learned potential proposed the structures, r²SCAN+rVV10 converged them, and any other method is a single point on those. Where 17 saddles from the same search were set against experiments, mostly for small molecules on silicon and metals, r²SCAN+rVV10's energy from the gas was off by 0.38 eV on average (70% of their mean size), and too low in 16. Against seven measured activation energies of eliminations from silanes, halodisilanes and germanes in the gas, r²SCAN+rVV10 with zero-point terms was off by 0.18 eV on average (8%), and missed our mark on the changes between like reactions (0.28 eV off, or about 100% of their mean size). On those molecules ωB97M-V (7%) and CCSD(T) (5%) met our marks. The highest step of one atom's removal didn't predict the measured activation energies of eight whole etches of Si and SiO₂, and missed our mark. Three of those, all by halogens or their atoms, had a stage for which no path to a stable product was found, and the other five were off by 0.8 eV on average (about 80%). These checks, and any counts of repeated searches, are from calculations in our DFT code, another code. The quickest 26 of 28 steps that were searched afresh in both codes had the same sort of outcome, though in one a search found only a part of the path. Their r²SCAN+rVV10 barriers and other energies differed by a mean 0.018 eV (under 2%), and by at most 0.05 eV but for two reaction energies (0.13 and 0.28 eV), whose searches probably found different products. The other 2 weren't compared. RPBE has no dispersion term, so can put a state that dispersion binds, as it does a large adsorbed molecule, far too high. The methods' agreement is therefore also counted without it. A value “on a cluster” is a hybrid's on the slab, corrected to the named method on a cluster that is cut from it, and so isn't independent of that hybrid's."], "members": [{"member": "H₂O", "note": "Its own record lists a doubt.", "r²SCAN+rVV10": 0.36, "HSE06-D3(BJ)": 0.57, "rev-vdW-DF2": 0.36, "RPBE": 1.41, "ωB97M-V on a cluster": 0.61}, {"member": "none", "note": "Its own record lists a doubt.", "r²SCAN+rVV10": 0.99, "HSE06-D3(BJ)": 1.05, "rev-vdW-DF2": 0.99, "RPBE": 1.51, "ωB97M-V on a cluster": 1.08}], "agreement": {"margin": 0.03, "all methods but RPBE and ωB97M-V on a cluster": {"on_each_member's_sign": {"agree": 2, "disagree": 0}, "on_each_pair's_order": {"agree": 1, "disagree": 0}}, "all methods": {"on_each_member's_sign": {"agree": 2, "disagree": 0}, "on_each_pair's_order": {"agree": 1, "disagree": 0}}, "HSE06-D3(BJ) against r²SCAN+rVV10": {"on_each_member's_sign": {"agree": 2, "disagree": 0}, "on_each_pair's_order": {"agree": 1, "disagree": 0}, "mean_difference": 0.135, "mean_absolute_difference_as_percent_of_the_mean_size": 20.0, "mean_absolute_difference_in_changes_between_members_as_percent_of_their_mean_size": 23.8}, "rev-vdW-DF2 against r²SCAN+rVV10": {"on_each_member's_sign": {"agree": 2, "disagree": 0}, "on_each_pair's_order": {"agree": 1, "disagree": 0}, "mean_difference": 0.0, "mean_absolute_difference_as_percent_of_the_mean_size": 0.0, "mean_absolute_difference_in_changes_between_members_as_percent_of_their_mean_size": 0.0}, "RPBE against r²SCAN+rVV10": {"on_each_member's_sign": {"agree": 2, "disagree": 0}, "on_each_pair's_order": {"agree": 1, "disagree": 0}, "mean_difference": 0.785, "mean_absolute_difference_as_percent_of_the_mean_size": 116.3, "mean_absolute_difference_in_changes_between_members_as_percent_of_their_mean_size": 84.1}, "ωB97M-V on a cluster against r²SCAN+rVV10": {"on_each_member's_sign": {"agree": 2, "disagree": 0}, "on_each_pair's_order": {"agree": 1, "disagree": 0}, "mean_difference": 0.17, "mean_absolute_difference_as_percent_of_the_mean_size": 25.2, "mean_absolute_difference_in_changes_between_members_as_percent_of_their_mean_size": 25.4}}}, {"quantity": "the adsorption energy, in eV", "methods_and_checks": ["Plane-wave PAW DFT on slabs in VASP 6.6.1, with no zero-point terms. A learned potential proposed the structures, r²SCAN+rVV10 converged them, and any other method is a single point on those. Where 17 saddles from the same search were set against experiments, mostly for small molecules on silicon and metals, r²SCAN+rVV10's energy from the gas was off by 0.38 eV on average (70% of their mean size), and too low in 16. Against seven measured activation energies of eliminations from silanes, halodisilanes and germanes in the gas, r²SCAN+rVV10 with zero-point terms was off by 0.18 eV on average (8%), and missed our mark on the changes between like reactions (0.28 eV off, or about 100% of their mean size). On those molecules ωB97M-V (7%) and CCSD(T) (5%) met our marks. The highest step of one atom's removal didn't predict the measured activation energies of eight whole etches of Si and SiO₂, and missed our mark. Three of those, all by halogens or their atoms, had a stage for which no path to a stable product was found, and the other five were off by 0.8 eV on average (about 80%). These checks, and any counts of repeated searches, are from calculations in our DFT code, another code. The quickest 26 of 28 steps that were searched afresh in both codes had the same sort of outcome, though in one a search found only a part of the path. Their r²SCAN+rVV10 barriers and other energies differed by a mean 0.018 eV (under 2%), and by at most 0.05 eV but for two reaction energies (0.13 and 0.28 eV), whose searches probably found different products. The other 2 weren't compared. RPBE has no dispersion term, so can put a state that dispersion binds, as it does a large adsorbed molecule, far too high. The methods' agreement is therefore also counted without it. A value “on a cluster” is a hybrid's on the slab, corrected to the named method on a cluster that is cut from it, and so isn't independent of that hybrid's."], "members": [{"member": "H₂O", "note": "Its own record lists a doubt.", "r²SCAN+rVV10": -1.37, "HSE06-D3(BJ)": -1.28, "rev-vdW-DF2": -1.31, "RPBE": -0.6, "ωB97M-V on a cluster": -1.25}, {"member": "none", "note": "Its own record lists a doubt.", "r²SCAN+rVV10": -0.69, "HSE06-D3(BJ)": -0.65, "rev-vdW-DF2": -0.65, "RPBE": -0.26, "ωB97M-V on a cluster": -0.63}], "agreement": {"margin": 0.03, "all methods but RPBE and ωB97M-V on a cluster": {"on_each_member's_sign": {"agree": 2, "disagree": 0}, "on_each_pair's_order": {"agree": 1, "disagree": 0}}, "all methods": {"on_each_member's_sign": {"agree": 2, "disagree": 0}, "on_each_pair's_order": {"agree": 1, "disagree": 0}}, "HSE06-D3(BJ) against r²SCAN+rVV10": {"on_each_member's_sign": {"agree": 2, "disagree": 0}, "on_each_pair's_order": {"agree": 1, "disagree": 0}, "mean_difference": 0.065, "mean_absolute_difference_as_percent_of_the_mean_size": 6.3, "mean_absolute_difference_in_changes_between_members_as_percent_of_their_mean_size": 7.4}, "rev-vdW-DF2 against r²SCAN+rVV10": {"on_each_member's_sign": {"agree": 2, "disagree": 0}, "on_each_pair's_order": {"agree": 1, "disagree": 0}, "mean_difference": 0.05, "mean_absolute_difference_as_percent_of_the_mean_size": 4.9, "mean_absolute_difference_in_changes_between_members_as_percent_of_their_mean_size": 2.9}, "RPBE against r²SCAN+rVV10": {"on_each_member's_sign": {"agree": 2, "disagree": 0}, "on_each_pair's_order": {"agree": 1, "disagree": 0}, "mean_difference": 0.6, "mean_absolute_difference_as_percent_of_the_mean_size": 58.3, "mean_absolute_difference_in_changes_between_members_as_percent_of_their_mean_size": 50.0}, "ωB97M-V on a cluster against r²SCAN+rVV10": {"on_each_member's_sign": {"agree": 2, "disagree": 0}, "on_each_pair's_order": {"agree": 1, "disagree": 0}, "mean_difference": 0.09, "mean_absolute_difference_as_percent_of_the_mean_size": 8.7, "mean_absolute_difference_in_changes_between_members_as_percent_of_their_mean_size": 8.8}}}, {"quantity": "the reaction energy, in eV", "methods_and_checks": ["Plane-wave PAW DFT on slabs in VASP 6.6.1, with no zero-point terms. A learned potential proposed the structures, r²SCAN+rVV10 converged them, and any other method is a single point on those. Where 17 saddles from the same search were set against experiments, mostly for small molecules on silicon and metals, r²SCAN+rVV10's energy from the gas was off by 0.38 eV on average (70% of their mean size), and too low in 16. Against seven measured activation energies of eliminations from silanes, halodisilanes and germanes in the gas, r²SCAN+rVV10 with zero-point terms was off by 0.18 eV on average (8%), and missed our mark on the changes between like reactions (0.28 eV off, or about 100% of their mean size). On those molecules ωB97M-V (7%) and CCSD(T) (5%) met our marks. The highest step of one atom's removal didn't predict the measured activation energies of eight whole etches of Si and SiO₂, and missed our mark. Three of those, all by halogens or their atoms, had a stage for which no path to a stable product was found, and the other five were off by 0.8 eV on average (about 80%). These checks, and any counts of repeated searches, are from calculations in our DFT code, another code. The quickest 26 of 28 steps that were searched afresh in both codes had the same sort of outcome, though in one a search found only a part of the path. Their r²SCAN+rVV10 barriers and other energies differed by a mean 0.018 eV (under 2%), and by at most 0.05 eV but for two reaction energies (0.13 and 0.28 eV), whose searches probably found different products. The other 2 weren't compared. RPBE has no dispersion term, so can put a state that dispersion binds, as it does a large adsorbed molecule, far too high. The methods' agreement is therefore also counted without it. A value “on a cluster” is a hybrid's on the slab, corrected to the named method on a cluster that is cut from it, and so isn't independent of that hybrid's. A relay comes back unchanged, so it can't change this energy. Any differences here only show which forms of the surface and the product each case's search found."], "members": [{"member": "H₂O", "note": "Its own record lists a doubt. It's to the lowest product found. The path's own is -0.59 eV in r²SCAN+rVV10.", "r²SCAN+rVV10": -0.7, "HSE06-D3(BJ)": -0.5, "rev-vdW-DF2": -0.58, "RPBE": -0.1}, {"member": "none", "note": "Its own record lists a doubt.", "r²SCAN+rVV10": -0.65, "HSE06-D3(BJ)": -0.45, "rev-vdW-DF2": -0.54, "RPBE": -0.05, "ωB97M-V on a cluster": -0.66}], "agreement": {"margin": 0.03, "all methods but RPBE and ωB97M-V on a cluster": {"on_each_member's_sign": {"agree": 2, "disagree": 0}, "on_each_pair's_order": {"agree": 1, "disagree": 0}}, "all methods": {"on_each_member's_sign": {"agree": 2, "disagree": 0}, "on_each_pair's_order": {"agree": 1, "disagree": 0}}, "HSE06-D3(BJ) against r²SCAN+rVV10": {"on_each_member's_sign": {"agree": 2, "disagree": 0}, "on_each_pair's_order": {"agree": 1, "disagree": 0}, "mean_difference": 0.2, "mean_absolute_difference_as_percent_of_the_mean_size": 29.6, "mean_absolute_difference_in_changes_between_members_as_percent_of_their_mean_size": 0.0}, "rev-vdW-DF2 against r²SCAN+rVV10": {"on_each_member's_sign": {"agree": 2, "disagree": 0}, "on_each_pair's_order": {"agree": 1, "disagree": 0}, "mean_difference": 0.115, "mean_absolute_difference_as_percent_of_the_mean_size": 17.0, "mean_absolute_difference_in_changes_between_members_as_percent_of_their_mean_size": 20.0}, "RPBE against r²SCAN+rVV10": {"on_each_member's_sign": {"agree": 2, "disagree": 0}, "on_each_pair's_order": {"agree": 1, "disagree": 0}, "mean_difference": 0.6, "mean_absolute_difference_as_percent_of_the_mean_size": 88.9, "mean_absolute_difference_in_changes_between_members_as_percent_of_their_mean_size": 0.0}}}]}